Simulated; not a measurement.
{"formula": "Cu(BF4)2", "space_group": "C2/m", "property": "refractive index and optical absorption", "method": {"name": "r²SCAN+rVV10 by independent particles, moved to HSE06's gap, without excitons, local fields, phonons or spin–orbit coupling", "program": "dft", "known_error": "We have no test on magnets, and in our tests on 54 other crystals with direct gaps over 1.2 eV, it missed the refractive index measured below the gap by 3% on average."}, "notes": ["The onsets share the error of HSE06's gap. In our tests on 44 magnetic insulators of 3d metals, HSE06 missed the measured gap, mostly an edge of absorption, by 0.7 eV on average, and was usually too wide.", "Coordinates of k are in the reciprocal axes of the conventional cell.", "The remaining notes are on the crystal's structure and ground state.", "Without a U, the gap in r²SCAN+rVV10 of a compound with moments on an open d shell can be several times too narrow.", "r²SCAN+rVV10 can choose the wrong magnetic order, or give one to a crystal that really has none."], "caution": "Some of these results are doubtful; see the notes after them.", "structure": {"cell": {"a": 9.03, "b": 5.743, "c": 4.866, "beta": 96.7}, "sites": [["Cu", "2a", 0, 0, 0], ["B", "4i", 0.2006, 0, 0.6739], ["F", "4i", 0.1612, 0, 0.3915], ["F", "4i", 0.3481, 0, 0.7485], ["F", "8j", 0.1262, 0.1934, 0.7966]], "relaxed_in": "r²SCAN+rVV10", "starting_structure": "a calculated one from the Alexandria database"}, "values": {"refractive_index_at_long_wavelengths": 1.38, "electronic_permittivity": 1.89, "refractive_index_at_589_nm": 1.38, "refractive_index_at_589_nm_by_polarisation": {"at 44° from c": 1.35, "along b": 1.36, "at 37° from a": 1.43}, "birefringence_at_long_wavelengths": 0.074, "birefringence_at_589_nm": 0.08, "abbe_number": 100, "onset_of_direct_absorption_at_1_per_μm_eV": 5.91, "onset_above_band_gap_eV": 0.96, "onset_of_direct_absorption_at_10_per_μm_eV": 7.58, "direct_absorption_at_589_nm_per_μm": 0, "efficiency_of_an_ideal_solar_cell_0.5_μm_thick_by_direct_absorption_percent": 0.0}, "ground_state": {"method": "r²SCAN+rVV10", "program": "dft", "energy_above_hull_meV_per_atom": 42, "magnetic_order": "ferromagnetic", "kind_of_order_is_decided_in_this_method": false}, "notes_on_the_results": {"notes": ["Every transition is moved up by 3.50 eV, which makes the least direct gap 4.94 eV, as in HSE06. That is also its band gap.", "The transition across r²SCAN+rVV10's least direct gap, at the zone-boundary point k = (0.5, 0.5, 0), is forbidden or nearly so: its Kane energy 2|p|²/m is under 0.01 eV. No transition at that point up to 3.0 eV higher has a mean Kane energy of 1 eV.", "Direct absorption that is under 1 per μm, but can still matter in a thick piece, begins at the least direct gap of 4.94 eV.", "Some polarisation reaches 1 per μm at 5.87 eV, but from 5.99 to 6.84 eV none does, and only at 11.34 eV do they all. The first polarisation lies at 24° from c and the last at 48° from a, 72° apart. In between, the strongest absorption falls back to 0.00 per μm, at 6.14 eV.", "Up to 12 eV, the mean ε₂, smoothed, has peaks of 1.9 at 7.7 eV, 0.60 at 9.5 eV and 0.18 at 11.3 eV.", "The shift exceeds the gap that it corrects, so the strength of the absorption near the edge is uncertain. Where that absorption is strong, the index is uncertain too, even at long wavelengths. In a magnet one shift for all transitions is crude, and those within an ion's own shell, which colour many such crystals, are missing. Local fields would lower the index and the absorption most for light polarised perpendicular to its chains.", "A weaker band lies below the main absorption, and the onset at 1 per μm may be either's.", "The remaining notes are on the crystal's structure and ground state.", "The crystal's relaxation moved far from the starting structure.", "The magnetic order is undecided, since the lowest states are too close to rank with confidence."]}, "run_times": {"this_property": ["HSE06 single point with band energies (11 atoms, 60 k-points, bands at 3 k-points, spin-polarised): 26 s on 16 vCPUs (AMD EPYC).", "r²SCAN+rVV10 single point with independent-particle optics, 2 runs (11 atoms, 336 k-points, spin-polarised): 72 s (1 k-point for the optics, 15 empty bands) and 2.2 min (30 empty bands) on 16 vCPUs.", "Together these used 62 vCPU-minutes."]}}